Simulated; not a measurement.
{"title": "Al in place of Si, by its depth in Si(001)-2×1, calculated in a cell of four dimers", "sort": "surface segregation", "process": "epitaxy on Si from the vapour, or its doping, pretreatment or contamination", "equation": "Al (deep) + Si (shallow) → Al (shallow) + Si (deep)", "surface": "Si(001)-2×1, calculated in a cell of four dimers: rows of dimers, four to a cell. It is clean.", "series": [{"series": "surface segregation, as the face changes (dopant: Al; crystal: Si; cover: none)", "what_changes": "the face", "here": "(001)-2×1 in a cell of four dimers"}, {"series": "surface segregation, as the dopant changes (crystal: Si; face: (001)-2×1 in a cell of four dimers; cover: none)", "what_changes": "the dopant", "here": "Al"}], "method": {"slab": "The slab has 14 atomic layers, and was built at the bulk's r²SCAN+rVV10 lattice constants. Its lowest two layers are held, as is the underside's ending of H. The top's reconstruction and cover were chosen, and weren't tested against others. The dopant was relaxed from the lattice's sites. No other form, such as an interstitial, was searched for. For this record DFT relaxed all but the 32 held atoms of the slab's 128 (AlSi₁₁₁H₁₆), in a periodic cell of 10.87 by 10.87 Å at 90° (1.18 nm²) that is 32.5 Å high.", "dft": "Plane-wave PAW DFT in our DFT code, with a cutoff of 510 eV (around which the plane waves fade out), a 2×2 mesh of k-points shifted from Γ by 0.5 and 0.5 of a step, Gaussian smearing of 0.02 eV and a dipole correction. Structures were converged on r²SCAN+rVV10's own forces, to 0.03 eV/Å unless a doubt says otherwise, by our optimiser, in which a learned potential only chooses the next point. Each energy is then a single point with a search for lower electronic states, magnetic ones included. The values in HSE06-D3(BJ), rev-vdW-DF2 and RPBE are such single points on r²SCAN+rVV10's structures, and not those methods' own minima or saddles. RPBE has no dispersion term, so can put a state that dispersion binds, as it does a large adsorbed molecule, far too high.", "search": "Each slab was relaxed by DFT from the built lattice, with no search for rebuilt forms, so a lower form may exist. DFT also began from forms that like cases had found.", "warnings": "The optimiser's points go through the program's interface for dynamics, which can warn of a trajectory's energy whenever the search jumps to an unrelated structure. A real change of electronic state at a given structure shows against its single point, and is then listed as a doubt."}, "known_errors": ["This sort of step missed our check against measurements. Against 6 measured segregation enthalpies on Si(001) and Ge(001), r²SCAN+rVV10 was off by 0.29 eV on average (53% of their mean size), and too low in 4. On the same structures the error was 0.30 eV (53%) in HSE06-D3(BJ), 0.26 eV (47%) in rev-vdW-DF2, 0.28 eV (51%) in RPBE. Of 9 differences over 0.3 eV between those cases, r²SCAN+rVV10 had the right sign in 8, and was off by 0.39 eV (72%) on average. The references are all one laboratory's, from growth that may not have reached equilibrium, and no compound was checked.", "On our structures, mostly of non-metals, VASP's single points repeated 133 of r²SCAN+rVV10's barriers to 0.008 eV on average (1% of their mean size), and 159 reaction energies to 0.012 eV (1%). A finer k-mesh moved such values by under 0.01 eV on average (under 1%), and by 0.17 eV at most.", "Segregation energies can depend more on the k-mesh than that average, where the dopant gives a carrier. A dopant can also give its carrier to the surface's own states, and its energy then needn't have levelled off by the deep reference's layer.", "Energies are electronic ones, extrapolated to no smearing, with no zero-point, thermal or entropy terms and no spin–orbit coupling. They hold for this slab and coverage, and the slab's size wasn't varied for this case."], "doubts": ["Some of these results are doubtful; see the notes after them."], "values": [{"quantity": "segregation energy to the top atomic layer", "definition": "The neutral slab's energy with the Al atom there, less that with it in the ninth atomic layer, so it's negative where the shallower site is favoured. There is one Al atom to 118 Å² of the face, so neither state is the dilute bulk's. A state whose carrier was spread out was also relaxed from the structure and moments of one in which it's trapped.", "eV": {"r²SCAN+rVV10": -1.23, "HSE06-D3(BJ)": -1.43, "rev-vdW-DF2": -0.94, "RPBE": -0.88}, "agreement": "The slab's 3 methods with dispersion agree on the sign, and span 0.49 eV, or 40% of r²SCAN+rVV10's value. RPBE, without dispersion, has the same sign as r²SCAN+rVV10."}, {"quantity": "segregation energy to the second atomic layer", "definition": "As for the value before, at this site.", "eV": {"r²SCAN+rVV10": -0.7, "HSE06-D3(BJ)": -0.86, "rev-vdW-DF2": -0.49, "RPBE": -0.45}, "agreement": "The slab's 3 methods with dispersion agree on the sign, and span 0.37 eV, or 53% of r²SCAN+rVV10's value. RPBE, without dispersion, has the same sign as r²SCAN+rVV10."}, {"quantity": "segregation energy to the third atomic layer (between the dimer rows)", "definition": "As for the value before, at this site.", "eV": {"r²SCAN+rVV10": -0.46, "HSE06-D3(BJ)": -0.67, "rev-vdW-DF2": -0.28, "RPBE": -0.23}, "agreement": "The slab's 3 methods with dispersion agree on the sign, and span 0.39 eV, or 85% of r²SCAN+rVV10's value. RPBE, without dispersion, has the same sign as r²SCAN+rVV10."}, {"quantity": "segregation energy to the third atomic layer (under a dimer row)", "definition": "As for the value before, at this site.", "eV": {"r²SCAN+rVV10": -0.8, "HSE06-D3(BJ)": -0.9, "rev-vdW-DF2": -0.56, "RPBE": -0.53}, "agreement": "The slab's 3 methods with dispersion agree on the sign, and span 0.34 eV, or 42% of r²SCAN+rVV10's value. RPBE, without dispersion, has the same sign as r²SCAN+rVV10."}, {"quantity": "segregation energy to the fourth atomic layer (between the dimer rows)", "definition": "As for the value before, at this site.", "eV": {"r²SCAN+rVV10": -0.26, "HSE06-D3(BJ)": -0.48, "rev-vdW-DF2": -0.1, "RPBE": -0.05}, "agreement": "The slab's 3 methods with dispersion agree on the sign, and span 0.38 eV, or 146% of r²SCAN+rVV10's value. RPBE, without dispersion, has the same sign as r²SCAN+rVV10."}, {"quantity": "segregation energy to the fourth atomic layer (under a dimer row)", "definition": "As for the value before, at this site.", "eV": {"r²SCAN+rVV10": -0.35, "HSE06-D3(BJ)": -0.4, "rev-vdW-DF2": -0.15, "RPBE": -0.13}, "agreement": "The slab's 3 methods with dispersion agree on the sign, and span 0.25 eV, or 71% of r²SCAN+rVV10's value. RPBE, without dispersion, has the same sign as r²SCAN+rVV10."}, {"quantity": "segregation energy to the sixth atomic layer", "definition": "As for the value before, at this site.", "eV": {"r²SCAN+rVV10": 0.0, "HSE06-D3(BJ)": -0.09, "rev-vdW-DF2": 0.08, "RPBE": 0.14}, "agreement": "The slab's 3 methods with dispersion disagree on the sign, and span 0.17 eV."}], "notes": ["HSE06-D3(BJ)'s values are less sure, since the program warned of the state “Al in the top atomic layer”, the state “Al in the second atomic layer”, the state “Al in the third atomic layer (between the dimer rows)”, the state “Al in the third atomic layer (under a dimer row)”, the state “Al in the fourth atomic layer (between the dimer rows)”, the state “Al in the fourth atomic layer (under a dimer row)”, the state “Al in the sixth atomic layer” and the state “Al in the ninth atomic layer” (dispersion reference change).", "In HSE06-D3(BJ) the total moment of the state “Al in the ninth atomic layer” doesn't fit the number of electrons, since levels are partly filled over the k-points. A state with a gap may lie lower in that method.", "rev-vdW-DF2's values are less sure, since the program warned of the state “Al in the fourth atomic layer (under a dimer row)” (changed spin)."], "states": {"about": "All of these are r²SCAN+rVV10's, unless a key names another method. An atom's number is its place in the cell, and a bonded neighbour is any atom within about 1.3 times the sum of the covalent radii, which at a saddle can be a mere contact. Bader's charges are left out where their basins were doubtful, and on a slab with covalent bonds between like atoms, where their signs can mislead. Löwdin's are on another scale, and are too positive by the electrons that their orbitals miss, as their mean shows. Atoms' moments are Hirshfeld's. A slab's gap and edges are those of the whole thin slab at its k-points, surface states and underside included, so they aren't the material's own. Those points omit Γ, so they can overstate even the slab's gap, and serve only to compare states. The dipole is the whole cell's, and is positive where its positive end is on top.", "each": [{"state": "Al in the top atomic layer", "formula": "AlSi₁₁₁H₁₆", "forms_relaxed_by_dft": 2, "bonded_neighbours_Å": {"Al6": "Si13 2.41, Si12 2.41, Si8 2.42"}, "loewdin_charges_e": {"Al6": 0.31, "mean of all atoms": 0.04}, "moments_muB": {"cell": 1.0, "Si8": 0.57}, "gap_eV": {"r²SCAN+rVV10": 0.52, "HSE06-D3(BJ)": 0.85}, "band_edges_from_the_vacuum_eV": {"r²SCAN+rVV10": {"highest_filled": -5.05, "lowest_empty": -4.53}, "HSE06-D3(BJ)": {"highest_filled": -5.2, "lowest_empty": -4.35}}, "dipole_e_Å": -0.04, "positions_Å": "Al6 6.15 6.15 24.24; Si8 7.85 7.85 24.53; Si12 6.86 4.05 23.30; Si13 4.05 6.86 23.30"}, {"state": "Al in the second atomic layer", "formula": "AlSi₁₁₁H₁₆", "forms_relaxed_by_dft": 5, "bonded_neighbours_Å": {"Al12": "Si6 2.37, Si4 2.42, Si20 2.46, Si22 2.67"}, "loewdin_charges_e": {"Al12": 0.14, "mean of all atoms": 0.04}, "moments_muB": {"cell": 1.0, "Si8": 0.5}, "gap_eV": {"r²SCAN+rVV10": 0.65, "HSE06-D3(BJ)": 0.96}, "band_edges_from_the_vacuum_eV": {"r²SCAN+rVV10": {"highest_filled": -5.23, "lowest_empty": -4.58}, "HSE06-D3(BJ)": {"highest_filled": -5.38, "lowest_empty": -4.43}}, "dipole_e_Å": -0.09, "positions_Å": "Si4 8.91 2.95 24.94; Si6 6.20 5.87 24.01; Al12 7.05 3.70 23.59; Si20 5.45 2.63 22.06; Si22 8.02 5.58 21.96"}, {"state": "Al in the third atomic layer (between the dimer rows)", "formula": "AlSi₁₁₁H₁₆", "forms_relaxed_by_dft": 2, "bonded_neighbours_Å": {"Al20": "Si9 2.44, Si26 2.44, Si12 2.44, Si27 2.44"}, "loewdin_charges_e": {"Al20": 0.04, "mean of all atoms": 0.04}, "moments_muB": {"cell": 1.0, "Si3": 0.46}, "gap_eV": {"r²SCAN+rVV10": 0.18, "HSE06-D3(BJ)": 0.5}, "band_edges_from_the_vacuum_eV": {"r²SCAN+rVV10": {"highest_filled": -4.99, "lowest_empty": -4.81}, "HSE06-D3(BJ)": {"highest_filled": -5.14, "lowest_empty": -4.64}}, "dipole_e_Å": 0.03, "positions_Å": "Si9 4.01 1.32 23.41; Si12 7.02 4.07 23.46; Al20 5.49 2.75 22.10; Si26 6.79 1.32 20.61; Si27 4.09 4.11 20.63"}, {"state": "Al in the third atomic layer (under a dimer row)", "formula": "AlSi₁₁₁H₁₆", "forms_relaxed_by_dft": 2, "bonded_neighbours_Å": {"Al22": "Si30 2.43, Si28 2.50, Si14 2.58, Si12 2.58, Si6 2.82, Si5 3.03"}, "loewdin_charges_e": {"Al22": 0.15, "mean of all atoms": 0.04}, "moments_muB": {"cell": 1.0, "Si8": 0.36, "Si5": 0.12}, "gap_eV": {"r²SCAN+rVV10": 0.44, "HSE06-D3(BJ)": 0.69}, "band_edges_from_the_vacuum_eV": {"r²SCAN+rVV10": {"highest_filled": -5.04, "lowest_empty": -4.6}, "HSE06-D3(BJ)": {"highest_filled": -5.13, "lowest_empty": -4.44}}, "dipole_e_Å": -0.04, "positions_Å": "Si5 10.21 4.76 24.08; Si6 6.09 5.86 24.02; Si12 6.88 3.81 23.54; Si14 9.68 6.90 23.57; Al22 8.09 5.55 22.06; Si28 9.43 4.09 20.52; Si30 6.82 6.85 20.44"}, {"state": "Al in the fourth atomic layer (between the dimer rows)", "formula": "AlSi₁₁₁H₁₆", "forms_relaxed_by_dft": 2, "bonded_neighbours_Å": {"Al27": "Si38 2.43, Si21 2.43, Si35 2.44, Si20 2.44"}, "loewdin_charges_e": {"Al27": 0.05, "mean of all atoms": 0.04}, "moments_muB": {"cell": 1.0, "Si3": 0.47}, "gap_eV": {"r²SCAN+rVV10": 0.13, "HSE06-D3(BJ)": 0.44}, "band_edges_from_the_vacuum_eV": {"r²SCAN+rVV10": {"highest_filled": -4.93, "lowest_empty": -4.79}, "HSE06-D3(BJ)": {"highest_filled": -5.05, "lowest_empty": -4.62}}, "dipole_e_Å": 0.1, "positions_Å": "Si20 5.52 2.71 22.11; Si21 2.72 5.50 22.10; Al27 4.11 4.09 20.68; Si35 2.76 2.74 19.17; Si38 5.45 5.44 19.17"}, {"state": "Al in the fourth atomic layer (under a dimer row)", "formula": "AlSi₁₁₁H₁₆", "forms_relaxed_by_dft": 6, "bonded_neighbours_Å": {"Al30": "Si22 2.42, Si40 2.42, Si38 2.43, Si24 2.67"}, "loewdin_charges_e": {"Al30": 0.1, "mean of all atoms": 0.04}, "moments_muB": {"cell": 1.0, "Si6": 0.37, "Si7": 0.12}, "gap_eV": {"r²SCAN+rVV10": 0.36, "HSE06-D3(BJ)": 0.54}, "band_edges_from_the_vacuum_eV": {"r²SCAN+rVV10": {"highest_filled": -4.92, "lowest_empty": -4.56}, "HSE06-D3(BJ)": {"highest_filled": -4.93, "lowest_empty": -4.39}}, "dipole_e_Å": -0.04, "positions_Å": "Si22 8.15 5.41 21.89; Si24 5.13 8.49 22.08; Al30 6.72 6.91 20.63; Si38 5.38 5.43 19.24; Si40 8.18 8.24 19.23"}, {"state": "Al in the sixth atomic layer", "formula": "AlSi₁₁₁H₁₆", "forms_relaxed_by_dft": 2, "bonded_neighbours_Å": {"Al44": "Si52 2.41, Si54 2.42, Si38 2.43, Si36 2.43"}, "loewdin_charges_e": {"Al44": 0.05, "mean of all atoms": 0.04}, "moments_muB": {"cell": 0.93, "Si3": 0.37, "Si1": -0.13}, "gap_eV": {"r²SCAN+rVV10": 0.04, "HSE06-D3(BJ)": 0.12}, "band_edges_from_the_vacuum_eV": {"HSE06-D3(BJ)": {"highest_filled": -4.87, "lowest_empty": -4.75}}, "dipole_e_Å": 0.03, "positions_Å": "Si36 8.13 2.61 19.27; Si38 5.37 5.45 19.28; Al44 6.78 4.06 17.86; Si52 5.41 2.69 16.43; Si54 8.19 5.47 16.50"}, {"state": "Al in the ninth atomic layer", "formula": "AlSi₁₁₁H₁₆", "forms_relaxed_by_dft": 3, "bonded_neighbours_Å": {"Al70": "Si59 2.40, Si62 2.41, Si76 2.44, Si77 2.44"}, "loewdin_charges_e": {"Al70": 0.05, "mean of all atoms": 0.04}, "gap_eV": {"r²SCAN+rVV10": 0.0, "HSE06-D3(BJ)": 0.0}, "dipole_e_Å": -0.15, "positions_Å": "Si59 4.04 4.04 15.14; Si62 6.83 6.83 15.21; Al70 5.44 5.44 13.80; Si76 6.83 4.05 12.36; Si77 4.05 6.83 12.36"}]}, "notes_on_the_results": {"doubts": ["In the deep reference the dopant's carrier is spread out, while with the dopant in some shallower sites it's trapped on one other atom. Those values include that trapping, which a hybrid tends to favour.", "As DFT relaxed the state “Al in the second atomic layer”, Si6–Si22 formed.", "The slab is bonded otherwise in the state “Al in the fourth atomic layer (under a dimer row)” than in “Al in the ninth atomic layer” (Si7–Si24 formed), so the energy between them includes that rebuilding."]}, "run_times": ["r²SCAN+rVV10 relaxation in our DFT code, with the learned potential PET-MAD choosing the steps, 24 runs (128 atoms): 306 to 2,099 s each on 16 vCPUs (AMD EPYC, AMD EPYC 9755, Intel Xeon).", "r²SCAN+rVV10 single point in our DFT code, with a search for lower electronic states, 24 runs (128 atoms): 120 to 641 s each on 16 vCPUs (AMD EPYC, AMD EPYC 9755, Intel Xeon).", "rev-vdW-DF2 single point in our DFT code, with a search for lower electronic states, 8 runs (128 atoms): 95 to 254 s each on 16 vCPUs (AMD EPYC, AMD EPYC 9755, Intel Xeon, Intel Xeon 6975P-C).", "RPBE single point in our DFT code, with a search for lower electronic states, 8 runs (128 atoms): 81 to 361 s each on 16 vCPUs (AMD EPYC, AMD EPYC 9755, Intel Xeon).", "HSE06-D3(BJ) single point in our DFT code, with a search for lower electronic states, 8 runs (128 atoms): 20 to 28 s each on one H100."]}